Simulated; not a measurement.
{"formula": "CsCdZnCl5", "space_group": "C2/c", "property": "electric field gradients and quadrupole couplings", "method": {"name": "r²SCAN+rVV10", "program": "dft", "known_error": "In our tests on 74 crystals, 83 quadrupole couplings of various elements lay typically 10% from the measured ones, and within 25% four times in five, though small ones can be far off."}, "notes": ["The gradients are for atoms at rest. Vzz is the tensor's principal value of largest size. A coupling is the size of eQVzz/h, for the isotope's tabulated quadrupole moment Q (Stone, IAEA, INDC(NDS)-0833, 2021). A site's number counts its element's sites in the structure's order.", "The remaining notes are on the crystal's structure and ground state.", "The gap of a halide in r²SCAN+rVV10 is typically 25 to 35% too narrow, by our tests."], "structure": {"cell": {"a": 8.949, "b": 12.071, "c": 9.259, "beta": 112.49}, "sites": [["Cs", "4e", 0, 0.3539, 0.25], ["Cd", "4a", 0, 0, 0], ["Zn", "4e", 0, 0.6929, 0.25], ["Cl", "4e", 0, 0.0753, 0.25], ["Cl", "8f", 0.1065, 0.2021, 0.6099], ["Cl", "8f", 0.1904, 0.4124, 0.9361]], "relaxed_in": "r²SCAN+rVV10", "starting_structure": "a calculated one from the Alexandria database"}, "values": {"sites": {"Cs": {"Vzz_1e21_V_per_m2": 6.58, "asymmetry": 0.01, "isotope": "133Cs", "quadrupole_coupling_size_MHz": 0.545, "highest_NQR_line_MHz": 0.117}, "Cd": {"Vzz_1e21_V_per_m2": -10.3, "asymmetry": 0.71}, "Zn": {"Vzz_1e21_V_per_m2": -1.08, "asymmetry": 0.41, "isotope": "67Zn", "quadrupole_coupling_size_MHz": 3.18, "highest_NQR_line_MHz": 0.923}, "Cl1": {"Vzz_1e21_V_per_m2": 13.2, "asymmetry": 0.4, "Vzz_axis": "along c", "isotope": "35Cl", "quadrupole_coupling_size_MHz": 26.1, "highest_NQR_line_MHz": 13.4}, "Cl2": {"Vzz_1e21_V_per_m2": 11.4, "asymmetry": 0.52, "Vzz_axis": "at 18° to its shortest bond (to Zn)", "isotope": "35Cl", "quadrupole_coupling_size_MHz": 22.4, "highest_NQR_line_MHz": 11.7}, "Cl3": {"Vzz_1e21_V_per_m2": 12.5, "asymmetry": 0.29, "Vzz_axis": "towards a neighbouring Zn", "isotope": "35Cl", "quadrupole_coupling_size_MHz": 24.7, "highest_NQR_line_MHz": 12.5}}}, "ground_state": {"method": "r²SCAN+rVV10", "program": "dft", "energy_above_hull_meV_per_atom": 36, "magnetic_order": "none"}, "notes_on_the_results": {"notes": ["By Löwdin's projections, Cl1's p orbital along the axis of Vzz holds 1.77 electrons, and the two across it 1.93 each on average; Cl2's p orbital along the axis of Vzz holds 1.79 electrons, and the two across it 1.91 each on average; Cl3's p orbital along the axis of Vzz holds 1.79 electrons, and the two across it 1.92 each on average. These counts move charge from anions to cations, so they compare only between sites with like neighbours, and to about 0.03 electron. In our tests an imbalance of under 0.2 electron followed the gradient poorly."]}, "run_times": {"this_property": ["r²SCAN+rVV10 single point with electric field gradients (16 atoms, 84 k-points): 15 s on 16 vCPUs (Intel Xeon).", "r²SCAN+rVV10 single point (16 atoms, 84 k-points): 24 s on 16 vCPUs (Intel Xeon).", "Together these used 10 vCPU-minutes."]}}